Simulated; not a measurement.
{"formula": "K2Hg(CN)4", "space_group": "Fd-3m", "property": "the elastic constants, and the bulk, shear and Young's moduli", "method": {"name": "small strains, starting from the crystal as relaxed in r²SCAN+D4", "program": "our DFT code", "run_in": "r²SCAN+D4", "as_run": ["Our DFT code strained the relaxed crystal, in r²SCAN+D4."], "in_general": "The cell is strained slightly along each independent direction, its atoms are relaxed, and the elastic constants are read from the stresses, in the ground state's own method and magnetic order. The moduli are Hill's means for a dense polycrystal at 0 K. They say how a perfect crystal gives at first, and nothing of when it yields or breaks. Our DFT code, VASP or ABINIT gives the forces and stresses, and our own scripts fit the constants to them. Outside our DFT code they also relax the atoms, and they correct VASP's stress for its cutoff."}, "notes": ["Our DFT code strained the relaxed crystal, in r²SCAN+D4."], "values": {"bulk_modulus_in_GPa": 17, "shear_modulus_in_GPa": 2, "Young's_modulus_in_GPa": 7}, "structure": {"origin_choice": 2, "cell": {"a": 12.775}, "sites": [["K", "16c", 0, 0, 0], ["Hg", "8b", 0.375, 0.375, 0.375], ["C", "32e", 0.2763, 0.2763, 0.2763], ["N", "32e", 0.2238, 0.2238, 0.2238]], "relaxed_in": "r²SCAN+D4", "starting_structure": "a calculated one from the Materials Project"}, "notes_on_the_results": {"notes": ["Elastic constants in GPa (atoms relaxed under strains of about 1%): C₁₁ = 22.4, C₁₂ = 15.0, C₄₄ = 1.8.", "A polycrystal, by Hill's mean: bulk modulus 17.5 GPa, shear modulus 2.4 GPa, Young's modulus 7.0 GPa, Poisson's ratio 0.43.", "A scan of these strained cells with the program dftd4 found no sharp step in D4."]}, "run_times": {"this_calculation": ["Our DFT code, r²SCAN+D4 relaxation in a fixed cell for the elastic constants, 3 runs (22 atoms, 4×4×4 k-mesh): from 12 s (3 steps) to 17 s (5 steps) on 16 vCPUs, summing to 46 s.", "dftd4, D4 dispersion coefficients under strain (22 atoms): 1 s on 4 vCPUs (Intel Xeon).", "Together these used 12 vCPU-minutes."]}}